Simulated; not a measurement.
{"formula": "VRh4Ir", "space_group": "Cmmm", "property": "relaxed structure and formation energy", "method": {"name": "r²SCAN", "program": "dft", "known_error": "On alloys and other crystals with few anions or none in our tests, it missed measured formation enthalpies by 0.05 eV per atom and volumes by 1.5% on average. Its competing phases and elements may have used any of our builds. Put on one zero, their energies agreed within 0.13 meV per atom in nine of ten, but about one magnetic run in fifty ended in another state."}, "notes": ["A learned potential took the relaxation's first steps, and DFT finished it. No distortion of lower symmetry was looked for, except any that an order of spins or orbitals brings, so the crystal may be unstable against one.", "The values with spin–orbit coupling rest on a further run, with no atom moved. All the others leave it out.", "The hull is built from a list of measured and predicted phases of these elements, in the same method. Most of those were relaxed by a learned potential and then loosely by DFT, which in a few left the potential's cell as it was.", "In our tests the cohesive energies of 22 transition metals missed by 0.4 eV per atom on average, and a compound carries its elements' errors in proportion.", "The states at the Fermi level are averaged over about 0.1 eV.", "A label such as Rh1 counts that element's sites, in the structure's order.", "The formation energy is relative to bcc V, fcc Rh and fcc Ir.", "Our list of phases has no other structure of this formula, so none was compared."], "values": {"formation_energy_eV_per_atom": -0.327, "energy_above_hull_meV_per_atom": 0, "cohesive_energy_eV_per_atom": 5.92, "band_gap_eV": 0.0, "states_at_fermi_level_per_eV_per_atom": 0.62, "unenhanced_sommerfeld_coefficient_mJ_per_K2_per_mol_of_atoms": 1.45, "density_g_per_cm3": 13.3, "volume_Å3_per_atom": 13.63, "magnetic_order": "none", "formation_energy_with_spin_orbit_eV_per_atom": -0.328, "band_gap_with_spin_orbit_eV": 0.0, "states_at_fermi_level_with_spin_orbit_per_eV_per_atom": 0.61, "dimensions_of_bonding": 3, "is_polar": false, "nearest_neighbours_Å": {"V–Rh": 2.63, "Rh–Ir": 2.64}, "neighbours": {"V": "8 Rh (4 at 2.63 and 4 at 2.65 Å) and 4 Ir at 2.69 Å [cuboctahedron]", "Rh1": "2 V at 2.63 Å, 2 Ir at 2.64 Å and 8 Rh (4 at 2.69, 2 at 2.75 and 2 at 2.77 Å) [cuboctahedron]", "Rh2": "2 Ir at 2.65 Å, 2 V at 2.65 Å and 8 Rh (4 at 2.69, 2 at 2.73 and 2 at 2.75 Å) [cuboctahedron]", "Ir": "8 Rh (4 at 2.64 and 4 at 2.65 Å) and 4 V at 2.69 Å [cuboctahedron]"}, "shortest_distances_of_other_pairs_Å": {"V–V": 3.79, "Ir–Ir": 3.79}, "lowest_mixture_of_other_formulas": [{"formula": "VRh5", "space_group": "Cmmm", "share_of_atoms": 0.667, "formation_energy_eV_per_atom": -0.291, "structure_is_from": "OQMD"}, {"formula": "VIr3", "space_group": "P6_3/mmc", "share_of_atoms": 0.222, "formation_energy_eV_per_atom": -0.554, "structure_is_from": "the Materials Project"}, {"formula": "Rh", "share_of_atoms": 0.111}], "energy_above_that_mixture_meV_per_atom": -10}, "structure": {"cell": {"a": 3.794, "b": 11.341, "c": 3.8}, "sites": [["V", "2a", 0, 0, 0], ["Rh", "4i", 0, 0.3389, 0], ["Rh", "4j", 0, 0.1632, 0.5], ["Ir", "2c", 0.5, 0, 0.5]], "relaxed_in": "r²SCAN", "before_relaxation": {"source": "a calculated one from the Alexandria database", "space_group": "Cmmm", "cell": {"a": 3.828, "b": 11.461, "c": 3.837}, "sites": [["V", "2a", 0, 0, 0], ["Rh", "4i", 0, 0.3392, 0], ["Rh", "4j", 0, 0.1633, 0.5], ["Ir", "2c", 0.5, 0, 0.5]]}}, "notes_on_the_results": {"notes": ["The VIr₃ in the mixture lies 19 meV per atom below a measured form, which is in space group Pm-3m (COD 1538096).", "No lower state came from starting with parallel spins."]}, "run_times": {"relaxation_and_ground_state": ["The learned potential PET-OMat, first guess at the structure, which DFT may not use (6 atoms): 8 s on 4 vCPUs (AMD EPYC).", "r²SCAN single point, 5 runs (6 atoms): from 5 s (120 k-points, spin-polarised) to 10 s (378 k-points, light settings) on 4 vCPUs (Intel Xeon), summing to 42 s.", "r²SCAN relaxation (6 atoms, 480 k-points, 6 steps): 22 s on 4 vCPUs (Intel Xeon).", "r²SCAN single point with band energies (6 atoms, 540 k-points, bands at 375 k-points): 13 s on 4 vCPUs (Intel Xeon).", "r²SCAN single point with density of states (6 atoms, 288 k-points, 2,304-point k-mesh for the density of states): 20 s on 4 vCPUs (Intel Xeon).", "r²SCAN+SOC single point with density of states (6 atoms, 288 k-points, 2,304-point k-mesh for the density of states): 11 s on 16 vCPUs (AMD EPYC).", "Together these used 9.9 vCPU-minutes."]}}